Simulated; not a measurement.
{"formula": "Mo12NiSi3", "space_group": "Pmmm", "property": "electric field gradients and quadrupole couplings", "method": {"name": "r²SCAN", "program": "our DFT code", "known_error": "In our tests on 74 crystals, 83 quadrupole couplings of various elements lay typically 10% from the measured ones, and within 25% four times in five, though small ones can be far off."}, "notes": ["The gradients are for atoms at rest. Vzz is the tensor's principal value of largest size. A coupling is the size of eQVzz/h, for the isotope's tabulated quadrupole moment Q (Stone, IAEA, INDC(NDS)-0833, 2021). A site's number counts its element's sites in the structure's order.", "The gradient at Ni is less sure than the known error says. In our repeats of gradients over 0.3 × 10²¹ V/m² that passed our other checks, our DFT code's and VASP's sizes differed by over a quarter at 17 of 48 sites of Ni and 12 of 44 of Ir, against 4% of all others."], "caution": "Some of these results are doubtful; see the notes after them.", "values": {"sites": {"Mo1": {"Vzz_1e21_V_per_m2": 7.91, "asymmetry": 0.62, "Vzz_axis": "along b (towards a neighbouring Mo)", "isotope": "95Mo", "quadrupole_coupling_size_MHz": 4.21, "highest_NQR_line_MHz": 1.19}, "Mo2": {"Vzz_1e21_V_per_m2": 5.13, "asymmetry": 0.03, "Vzz_axis": "along b (towards a neighbouring Mo)", "isotope": "95Mo", "quadrupole_coupling_size_MHz": 2.73, "highest_NQR_line_MHz": 0.819}, "Mo3": {"Vzz_1e21_V_per_m2": 7.17, "asymmetry": 0.63, "Vzz_axis": "along c (towards a neighbouring Mo)", "isotope": "95Mo", "quadrupole_coupling_size_MHz": 3.81, "highest_NQR_line_MHz": 1.07}, "Mo4": {"Vzz_1e21_V_per_m2": 5.47, "asymmetry": 0.02, "Vzz_axis": "along c (towards a neighbouring Mo)", "isotope": "95Mo", "quadrupole_coupling_size_MHz": 2.91, "highest_NQR_line_MHz": 0.872}, "Mo5": {"Vzz_1e21_V_per_m2": 6.65, "asymmetry": 0.36, "Vzz_axis": "along a (towards a neighbouring Mo)", "isotope": "95Mo", "quadrupole_coupling_size_MHz": 3.54, "highest_NQR_line_MHz": 1.04}, "Ni": {"Vzz_1e21_V_per_m2": -1.17, "asymmetry": 0.17, "isotope": "61Ni", "quadrupole_coupling_size_MHz": 4.59, "highest_NQR_line_MHz": 2.31}, "Si1": {"Vzz_1e21_V_per_m2": -0.08, "asymmetry": 0.03}, "Si2": {"Vzz_1e21_V_per_m2": -0.04, "asymmetry": 0.43}}}, "structure": {"cell": {"a": 4.877, "b": 4.878, "c": 9.762}, "sites": [["Mo", "2m", 0, 0.2471, 0], ["Mo", "2n", 0, 0.2513, 0.5], ["Mo", "2s", 0.5, 0, 0.1256], ["Mo", "2s", 0.5, 0, 0.3752], ["Mo", "4x", 0.2492, 0.5, 0.249], ["Ni", "1f", 0.5, 0.5, 0], ["Si", "1h", 0.5, 0.5, 0.5], ["Si", "2q", 0, 0, 0.2496]], "relaxed_in": "r²SCAN", "starting_structure": "a calculated one from the Materials Project"}, "ground_state": {"method": "r²SCAN", "program": "our DFT code", "energy_above_hull_meV_per_atom": 18, "magnetic_order": "none"}, "notes_on_the_results": {"notes": ["By Löwdin's projections, Mo1's d orbitals hold 5.34 electrons, and dxy + dx²−y² − (dxz + dyz)/2 − dz² is 0.00, with z along the axis of Vzz; Mo3's d orbitals hold 5.33 electrons, and dxy + dx²−y² − (dxz + dyz)/2 − dz² is 0.00, with z along the axis of Vzz; Mo5's d orbitals hold 5.36 electrons, and dxy + dx²−y² − (dxz + dyz)/2 − dz² is 0.00, with z along the axis of Vzz. These counts move charge from anions to cations, so they compare only between sites with like neighbours, and to about 0.03 electron. A positive imbalance makes Vzz more positive, but uneven p orbitals, which aren't counted, often outweigh it.", "At Ni, Si1 and Si2, a coarser mesh of k-points may change the gradient by up to a quarter, or by 0.04 × 10²¹ V/m² where it is small."]}, "run_times": {"this_property": ["Our DFT code, r²SCAN single point with electric field gradients, 2 runs (16 atoms): 15 s (392 k-points) and 21 s (800 k-points) on 16 vCPUs (AMD EPYC).", "Our DFT code, r²SCAN single point (16 atoms, 392 k-points): 18 s on 16 vCPUs (AMD EPYC).", "Together these used 14 vCPU-minutes."]}}